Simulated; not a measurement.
{"step": "H in the O vacancy → the vacancy + H on a nearby anion, in a cell of charge +1", "site": "a vacancy of O", "place": "0.8 Å into the amorphous La₂O₃ from interface 2, amorphous La₂O₃ over amorphous SiO₂", "stack": "amorphous La₂O₃ on amorphous SiO₂", "model": "The clean cell has 195 atoms and is 11.0 × 11.0 Å in the plane. It repeats 13 Å of amorphous La₂O₃ and 13 Å of amorphous SiO₂, with no vacuum. The periodic stack has 13 Å of amorphous La₂O₃ and 13 Å of amorphous SiO₂, with two abrupt interfaces and no hydrogen. Both glasses were melted and quenched together, with walls to keep their cations from mixing, on the learned potential NEP89, and then annealed on the learned potential PET-MAD, while a restraint kept the layers from polarising along the normal. This one was chosen from 8 that r²SCAN relaxed, by their energies, gaps, built-in fields and odd coordinations. r²SCAN aged it by keeping whichever of 280 local disturbances lowered it, and relaxed its atoms and its period at a fixed area. It is one model of many possible local structures.", "method": "Plane-wave PAW DFT in our DFT code, with waves that fade out about a cutoff of 510 eV and end at 561, the one k-point (¼, ¼, ¼) and 0.01 eV of Gaussian smearing. A model of springs sketched routes for this step, with its possible partners and the sides from which they meet. A learned potential followed those, and proposed 3 routes. The meta-GGA r²SCAN took a single point at each one's top, and relaxed the ends of the lowest 2, with all atoms free in a fixed lattice. It ran a climbing-image nudged elastic band of five inner images on 1 of them. The screened hybrid HSE06 then relaxed that route's ends and band again. The values in the double range-separated hybrid HISS are single points on HSE06's structures. A charge's periodic images are removed by this study's own solution of Komsa and Pasquarello's model for layered dielectrics. A band edge is the bulk's in the same functional, lined up by the potential in its layer. Every functional's start, top and end were solved with a search for lower electronic states. This is one step at one site of one model, and another mechanism can be lower. The energies have no vibrations, tunnelling or temperature.", "known_errors": "Against 10 measured activation energies of H₂'s reaction with dangling bonds and of the H's loss, with zero-point terms, HSE06 was 0.35 eV off on average (16% of their size). That missed our marks, but beat predicting no change between like cases. The others' mean misses were: HISS 0.36 eV (17%), r²SCAN 0.39 eV (18%). At the Si and Ge of a channel, its barriers counted from H₂ in the gas were on average 0.33 eV too low (21%), and its energies to free an H atom 0.48 eV too high (18%). Some of the measured barriers count from H₂ dissolved in the oxide, which could move that first error by 0.1 eV (6%) either way. Those are all in Si, SiGe, SiC or SiO₂, and no other material's, passivant's or step's energy was checked. In 162 cases drawn at random, a wider search from another seed found a top over 0.1 eV lower in r²SCAN for 11, by up to 1.05 eV (65% of its barrier). In 124 cases, VASP's r²SCAN barrier on the same structures differed by 0.01 eV on average (0.9%).", "notes": ["The two paths differ in whether La10–O195 and La16–O87 change, so some of the functionals' spread may come from that."], "conventions": "The reaction energy is the end's less the start's. Each is this route's own local minimum, with the reactants or the products side by side, and their lowest form can lie well under it. Atoms keep their numbers in the clean stack, but for added ones and the site's own H, which follow those, and z runs across the layers. Each near atom is given in one periodic image, so a bond may cross the cell's edge. An IAO charge is an atom's charge in our DFT code's intrinsic atomic orbitals. This thin cell's gap is wider than the bulk's, so it can hold a carrier on atoms that it would leave in a thick layer.", "bonds_in_HSE06": {"broken": ["La30–H196", "Si122–H196"], "formed": ["La10–O195", "La16–O87", "O128–H196"]}, "barrier_eV": {"HSE06": 1.47, "HISS": 1.62, "r²SCAN": 1.45}, "reverse_barrier_eV": {"HSE06": 0.53, "HISS": 0.59, "r²SCAN": 0.4}, "reaction_energy_eV": {"HSE06": 0.94, "HISS": 1.03, "r²SCAN": 1.05}, "agreement_of_the_functionals": {"spread_of_the_barrier": "0.17 eV, or 12% of HSE06's barrier", "all_give_the_reaction_energy_one_sign": true}, "paths": {"HSE06": {"distance_along_it_angstrom": [0.0, 0.69, 1.48, 2.22, 2.89, 3.55, 4.31], "uncorrected_energy_eV": [0.0, 0.03, 0.37, 1.48, 1.05, 1.05, 0.96], "lengths_angstrom": {"La10–O195": [3.47, 3.36, 3.38, 3.38, 3.34, 3.2, 3.13], "La16–O87": [3.29, 2.97, 2.9, 2.88, 2.84, 2.73, 2.75], "La22–H196": [2.65, 2.67, 2.59, 2.46, 2.45, 2.53, 2.63], "La26–H196": [3.22, 3.08, 2.74, 2.48, 2.42, 2.47, 2.54], "La30–H196": [2.57, 2.6, 2.92, 3.27, 3.56, 4.0, 4.34], "Si122–H196": [1.5, 1.5, 1.5, 1.79, 2.22, 2.29, 2.41], "O128–H196": [2.93, 2.8, 2.24, 1.33, 0.99, 0.98, 0.99]}}, "r²SCAN": {"distance_along_it_angstrom": [0.0, 0.69, 1.46, 2.12, 2.75, 3.54, 4.18], "uncorrected_energy_eV": [0.0, 0.04, 0.48, 1.47, 1.14, 1.13, 1.07], "lengths_angstrom": {"La22–H196": [2.66, 2.67, 2.57, 2.46, 2.45, 2.58, 2.62], "La26–H196": [3.19, 3.05, 2.7, 2.48, 2.42, 2.48, 2.52], "La30–H196": [2.56, 2.59, 2.93, 3.23, 3.5, 4.1, 4.31], "Si122–H196": [1.49, 1.49, 1.51, 1.8, 2.21, 2.33, 2.43], "O128–H196": [2.91, 2.75, 2.14, 1.32, 1.0, 0.98, 1.0]}}}, "hydrogen's_vibrations_in_r²SCAN": {"moving_atoms_with_all_others_held": ["H196"], "harmonic_modes_per_cm": {"start": [781, 999, 2143], "top": ["1234i", 1148, 1466], "end": [1051, 1163, 2908]}, "zero_point_energy_to_add_eV": {"barrier": {"H": -0.081, "D": -0.057}, "reverse_barrier": {"H": -0.155, "D": -0.11}, "reaction_energy": {"H": 0.074, "D": 0.053}}}, "rates": {"about": "Estimates as (kT/h) exp(−barrier/kT), with any zero-point term above, and with no entropy or tunnelling. They are for atoms that already lie as at that end, so the supply of a reactant isn't in them. A barrier under 0.15 eV has none, nor has a path with no top between its ends, or an end that is held or that lies over a dip. The isotope ratio is from the harmonic partition functions of the modes above. An error of 0.1 eV is a factor of 18 at 125 °C, and of 6 at 400 °C.", "forward at 125 °C": {"log10_per_second": {"HSE06": -4.7, "HISS": -6.6, "r²SCAN": -4.4}, "spread_in_decades": 2.2, "rate_over_that_with_D_for_every_moving_H": 2.2}, "forward at 400 °C": {"log10_per_second": {"HSE06": 2.7, "HISS": 1.6, "r²SCAN": 2.9}, "spread_in_decades": 1.3, "rate_over_that_with_D_for_every_moving_H": 1.7}, "reverse at 125 °C": {"log10_per_second": {"HSE06": 8.2, "HISS": 7.4, "r²SCAN": 9.8}, "spread_in_decades": 2.4, "rate_over_that_with_D_for_every_moving_H": 3.9}, "reverse at 400 °C": {"log10_per_second": {"HSE06": 10.3, "HISS": 9.9, "r²SCAN": 11.3}, "spread_in_decades": 1.4, "rate_over_that_with_D_for_every_moving_H": 2.3}}, "electrons_in_HSE06": {"gap of amorphous La₂O₃, eV": 4.72, "start": {"iao_charges": {"H196": -0.22, "Si122": 1.55, "La30": 1.15, "La22": 1.08, "La26": 1.16, "O128": -0.72}}, "top": {"iao_charges": {"H196": 0.11, "Si122": 1.21, "La30": 1.16, "La22": 1.03, "La26": 1.15, "O128": -0.76}, "localised orbitals over the valence edge of amorphous La₂O₃": [{"eV": 0.49, "spin": "both", "filling": 1.0, "largest_shares": {"O128": 0.27, "H196": 0.22, "Si122": 0.19, "O170": 0.07}}, {"eV": 5.44, "spin": "both", "filling": 0.0, "largest_shares": {"La22": 0.07, "La30": 0.07, "H196": 0.06, "Si122": 0.03}}]}, "end": {"iao_charges": {"H196": 0.34, "Si122": 1.03, "La30": 1.1, "La22": 1.02, "La26": 1.18, "O128": -0.74}, "localised orbitals over the valence edge of amorphous La₂O₃": [{"eV": 1.03, "spin": "both", "filling": 1.0, "largest_shares": {"Si122": 0.48, "O170": 0.11, "La30": 0.08}}]}}, "ends_in_HSE06": {"start": [{"atom": "H196", "bonds_angstrom": {"Si122": 1.495, "La30": 2.572, "La22": 2.652}, "bond_angles_degrees": [95.3, 126.1, 137.7]}, {"atom": "Si122", "bonds_angstrom": {"H196": 1.495, "O170": 1.584, "O191": 1.622, "O40": 1.645}, "bond_angles_degrees": [103.1, 106.8, 108.8, 110.9, 112.3, 114.3]}, {"atom": "La30", "bonds_angstrom": {"O86": 2.222, "O57": 2.314, "O56": 2.385, "H196": 2.572, "O83": 2.629, "O176": 2.641, "O51": 2.768, "O174": 2.838}}, {"atom": "La22", "bonds_angstrom": {"O195": 2.318, "O132": 2.367, "O56": 2.373, "O58": 2.499, "O128": 2.525, "H196": 2.652, "O137": 2.731}}, {"atom": "La26", "bonds_angstrom": {"O128": 2.277, "O39": 2.387, "O176": 2.43, "O154": 2.439, "O52": 2.534, "O193": 2.612, "O40": 3.034}}, {"atom": "O128", "bonds_angstrom": {"La26": 2.277, "La33": 2.436, "La22": 2.525, "La13": 2.554}, "bond_angles_degrees": [98.1, 103.4, 105.8, 106.9, 109.0, 131.2]}], "end": [{"atom": "H196", "bonds_angstrom": {"O128": 0.995}}, {"atom": "Si122", "bonds_angstrom": {"O170": 1.665, "O191": 1.691, "O40": 1.733, "La30": 3.329}, "bond_angles_degrees": [94.5, 101.6, 104.1, 106.2, 107.9, 139.0]}, {"atom": "La30", "bonds_angstrom": {"O86": 2.276, "O57": 2.307, "O56": 2.395, "O176": 2.671, "O83": 2.697, "O174": 2.821, "O51": 2.926, "Si122": 3.329}}, {"atom": "La22", "bonds_angstrom": {"O195": 2.31, "O56": 2.346, "O132": 2.429, "O58": 2.539, "O128": 2.582, "O137": 2.638}}, {"atom": "La26", "bonds_angstrom": {"O39": 2.356, "O154": 2.369, "O176": 2.383, "O128": 2.43, "O52": 2.446, "O193": 2.784, "O40": 2.96}}, {"atom": "O128", "bonds_angstrom": {"H196": 0.995, "La26": 2.43, "La33": 2.529, "La22": 2.582, "La13": 2.942}}]}, "near_atoms_in_HSE06_angstrom": {"start": {"H196": [0.79, -0.77, -0.7], "O128": [-0.47, 0.99, 1.28], "Si122": [-0.34, -1.18, -1.59], "O170": [-1.68, -1.17, -0.76], "La22": [0.87, -1.05, 1.94], "La26": [-0.53, 2.17, -0.67], "O40": [-0.33, -0.02, -2.76], "O176": [1.9, 2.18, -0.6], "O191": [0.0, -2.67, -2.13], "La30": [3.25, -0.07, -0.94], "O56": [3.03, -0.21, 1.43], "La33": [-2.75, 0.56, 2.02], "O58": [-1.31, -1.73, 2.96], "O132": [0.85, 0.6, 3.64], "O193": [-3.02, 2.35, 0.12], "La29": [-2.0, -3.01, 1.12], "O137": [0.32, -3.6, 1.13], "O52": [-2.21, 1.77, -2.52], "La13": [0.47, 2.83, 2.78], "Si92": [-1.59, 0.72, -3.53], "O57": [2.7, -1.59, -2.59], "O39": [-0.37, 4.04, 0.81], "O75": [-3.73, -1.38, 1.02], "O154": [0.04, 4.06, -2.1], "O41": [-2.15, 2.98, 3.12], "O195": [2.03, -2.26, 3.54], "La10": [5.01, -1.3, 2.07], "La16": [1.83, -4.51, 2.9], "O87": [4.85, -3.63, 1.93]}, "top, those over 0.1 Å from the start": {"H196": [0.0, 0.0, 0.0], "O128": [-0.4, 0.77, 1.01], "Si122": [-0.45, -0.98, -1.42], "O170": [-1.95, -1.15, -0.84], "La22": [0.9, -1.2, 1.95], "La26": [-0.58, 2.27, -0.81], "O40": [-0.45, 0.07, -2.74], "O191": [-0.02, -2.48, -2.0], "La30": [3.15, -0.06, -0.89], "La33": [-2.75, 0.44, 1.98], "O132": [0.79, 0.61, 3.55], "O52": [-2.28, 1.91, -2.59], "La13": [0.6, 2.84, 2.68], "Si92": [-1.64, 0.83, -3.58], "O75": [-3.79, -1.52, 1.11], "O41": [-2.04, 2.86, 3.1], "La16": [2.01, -4.53, 2.88], "O87": [4.63, -3.74, 1.98]}, "end, those over 0.1 Å from the start": {"H196": [-0.97, 0.13, 0.5], "O128": [-0.65, 0.81, 1.14], "Si122": [-0.05, -1.08, -1.38], "O170": [-1.48, -1.09, -0.53], "La22": [0.89, -1.13, 1.88], "La26": [-0.5, 2.25, -0.81], "O191": [-0.03, -2.64, -2.02], "La30": [3.1, -0.09, -0.98], "La33": [-2.98, 0.54, 2.07], "O132": [0.81, 0.68, 3.5], "O193": [-3.12, 2.32, 0.13], "O137": [0.38, -3.63, 1.21], "La13": [0.52, 2.97, 2.77], "O57": [2.76, -1.62, -2.67], "O75": [-3.82, -1.44, 1.03], "O195": [2.19, -2.17, 3.48], "La10": [4.85, -1.37, 2.04], "La16": [2.06, -4.45, 2.84], "O87": [4.56, -3.74, 1.97]}}, "run_times": ["r²SCAN relaxation in our DFT code (195 atoms): 94 s on 16 vCPUs (AMD EPYC).", "r²SCAN single point with a search for lower states in our DFT code, 4 runs (195 atoms): 114 to 280 s each on 16 vCPUs (AMD EPYC, Intel Xeon).", "sketches of the reaction's routes from a model of springs: 6 s on 2 vCPUs (AMD EPYC).", "searches for saddles and their ends with a learned potential, and not DFT (195 atoms): 27 s on one shared H100.", "r²SCAN single point in our DFT code, 3 runs (195 atoms): 50 to 61 s each on 16 vCPUs (AMD EPYC, Intel Xeon).", "r²SCAN relaxation of a reaction's end in our DFT code, 4 runs (195 atoms): 134 to 272 s each on 16 vCPUs (AMD EPYC, Intel Xeon).", "r²SCAN elastic band in our DFT code (195 atoms): 740 s on 16 vCPUs (AMD EPYC).", "HSE06 relaxation in our DFT code (195 atoms): 438 s on 16 vCPUs (AMD EPYC).", "HSE06 single point with a search for lower states in our DFT code (195 atoms): 28 s on one H200.", "HSE06 relaxation of a reaction's end in our DFT code, 2 runs (195 atoms): 350 to 679 s each on 16 vCPUs (AMD EPYC, Intel Xeon).", "HSE06 elastic band in our DFT code (195 atoms): 1,630 s on 32 vCPUs (AMD EPYC).", "HSE06 single point with a search for lower states in our DFT code, 3 runs (195 atoms): 532 to 706 s each on 32 vCPUs (AMD EPYC, Intel Xeon).", "HISS single point with a search for lower states in our DFT code, 3 runs (195 atoms): 478 to 2,062 s each on 32 vCPUs (AMD EPYC).", "HISS single point with a search for lower states in our DFT code (195 atoms): 43 s on one H200.", "r²SCAN displacements of hydrogen in our DFT code, 3 runs (195 atoms): 158 to 300 s each on 16 vCPUs (AMD EPYC, Intel Xeon)."]}